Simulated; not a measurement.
{"formula": "CoZrF6", "space_group": "R-3", "property": "magnetic ground state among collinear orders", "method": {"name": "r²SCAN+U (U = 2.3 eV on Co)", "program": "dft", "known_error": "On oxides and halides with a U in our tests, it told rightly whether a magnet has a net moment or is an antiferromagnet in 158 of 184, missed measured ordered moments by 0.3 μB on average, and gave an order to 10 of 11 that really have none."}, "notes": ["The moments are spins alone, and a site's is that within a sphere whose radius is about 0.4 of its atom's shortest bond.", "In our tests on five chlorides and bromides, the gap in r²SCAN with a U was up to 1.5 eV too narrow. We have tested no fluoride, whose gap may be several eV too narrow."], "caution": "Some of these results are doubtful; see the notes after them.", "structure": {"cell": {"a": 5.481, "c": 13.911}, "sites": [["Co", "3a", 0, 0, 0], ["Zr", "3b", 0, 0, 0.5], ["F", "18f", -0.0028, 0.4074, 0.7498]], "relaxed_in": "r²SCAN+U (U = 2.3 eV on Co)", "starting_structure": "a measured one from the Crystallography Open Database"}, "values": {"magnetic_order": "antiferromagnetic", "kind_of_order_is_decided_in_this_method": true, "net_moment_μB_per_formula_unit": 0.0, "site_moments_μB": {"Co": [2.66, -2.66]}, "list_of_orders": [{"order": "the ground state's order (spins opposed in none of the Co–Co pairs at 5.48 Å and all at 5.61 Å)", "energy_meV_per_magnetic_atom": -1.0}, {"order": "spins opposed in 2/3 of the Co–Co pairs at 5.48 Å and 1/3 at 5.61 Å", "energy_meV_per_magnetic_atom": -1.0}, {"order": "spins opposed in 2/3 of the Co–Co pairs at 5.48 Å and 2/3 at 5.61 Å", "energy_meV_per_magnetic_atom": -0.1}, {"order": "parallel spins", "energy_meV_per_magnetic_atom": 0}]}, "ground_state": {"method": "r²SCAN+U", "program": "dft", "energy_above_hull_meV_per_atom": 21}, "notes_on_the_results": {"notes": ["By their coarse meshes of k-points, the list's energies can be several meV off.", "Spins are parallel out to 5.48 Å, and opposed in all of the Co–Co pairs at 5.61 Å and in all at 7.85 Å. The spins form alternating (001) layers, 4.6 Å apart.", "This is the lowest state found from five collinear starts. The list's distances and energies, per Co, are from rougher runs with fewer k-points, on the structure relaxed from parallel spins. With the full k-points, and relaxed only where that promised a gain, this state lies 1.0 meV per Co below parallel spins. The list leaves out the state without moments, which lies at +2956.", "The electrons with a U may settle in several states, and this is the lowest that a search found in this cell. A run that starts from free atoms' orbitals, with high parallel spins, ends instead in a metal. Before DFT's relaxation, which may have begun from a structure that a learned potential had relaxed, that lies 124 meV per atom above the lowest state that a search of the orbitals finds."]}}